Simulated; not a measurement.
{"formula": "TlCr2SnO8", "space_group": "C2/m", "property": "electric field gradients and quadrupole couplings", "method": {"name": "r²SCAN+U (U = 1 eV on Cr)", "program": "dft", "known_error": "In our tests on 74 crystals, none a known magnet or with a U, 83 quadrupole couplings lay typically 10% from the measured ones, but small ones can be far off, and in four salts with nearly degenerate d orbitals Fe's Mössbauer splittings were mostly 1.6 to 3 times too large."}, "notes": ["The gradients are for atoms at rest. Vzz is the tensor's principal value of largest size. A coupling is the size of eQVzz/h, for the isotope's tabulated quadrupole moment Q (Stone, IAEA, INDC(NDS)-0833, 2021). A site's number counts its element's sites in the structure's order.", "Spin–orbit coupling is left out, which can move the gradients at and beside Tl and Sn. In our tests it moved some heavy elements' by next to nothing, and Bi's in Bi₂Se₃ by over half.", "We haven't compared a gradient at Tl with measurement, so the known error doesn't cover it.", "The gradients are those of the magnetic state, whose order, uneven filling of the orbitals or slight distortion can give a site a gradient or an asymmetry that the structure's symmetry forbids. Where it makes a site's atoms differ, the largest is given. An NQR line leaves out the hyperfine field of that order, which would split it.", "The remaining notes are on the crystal's structure and ground state.", "r²SCAN+U can choose the wrong magnetic order, or give one to a crystal that really has none."], "caution": "Some of these results are doubtful; see the notes after them.", "structure": {"cell": {"a": 8.661, "b": 5.626, "c": 7.966, "beta": 96.22}, "sites": [["Tl", "2a", 0, 0, 0], ["Cr", "4i", 0.3814, 0, 0.7073], ["Sn", "2c", 0, 0, 0.5], ["O", "4i", 0.236, 0, 0.5498], ["O", "4i", 0.3164, 0, 0.8873], ["O", "8j", 0.0112, 0.2513, 0.3136]], "relaxed_in": "r²SCAN+U (U = 1 eV on Cr)", "starting_structure": "a calculated one from the Alexandria database"}, "values": {"sites": {"Tl": {"Vzz_1e21_V_per_m2": -11.3, "asymmetry": 0.18}, "Cr": {"Vzz_1e21_V_per_m2": 4.85, "asymmetry": 0.28, "isotope": "53Cr", "quadrupole_coupling_size_MHz": 17.6, "highest_NQR_line_MHz": 8.91}, "Sn": {"Vzz_1e21_V_per_m2": 1.6, "asymmetry": 0.24}, "O1": {"Vzz_1e21_V_per_m2": 6.63, "asymmetry": 0.29, "Vzz_axis": "at 16° to its shortest bond (to Cr)", "isotope": "17O", "quadrupole_coupling_size_MHz": 4.11, "highest_NQR_line_MHz": 1.21}, "O2": {"Vzz_1e21_V_per_m2": -2.54, "asymmetry": 0.44, "Vzz_axis": "along b", "isotope": "17O", "quadrupole_coupling_size_MHz": 1.57, "highest_NQR_line_MHz": 0.456}, "O3": {"Vzz_1e21_V_per_m2": 6.66, "asymmetry": 0.27, "Vzz_axis": "at 26° to its shortest bond (to Cr)", "isotope": "17O", "quadrupole_coupling_size_MHz": 4.13, "highest_NQR_line_MHz": 1.22}}}, "ground_state": {"method": "r²SCAN+U", "program": "dft", "energy_above_hull_meV_per_atom": 91, "magnetic_order": "ferromagnetic", "kind_of_order_is_decided_in_this_method": false}, "notes_on_the_results": {"notes": ["By Löwdin's projections, O1's p orbital along the axis of Vzz holds 1.50 electrons, and the two across it 1.68 each on average; O2's p orbital along the axis of Vzz holds 1.60 electrons, and the two across it 1.51 each on average; O3's p orbital along the axis of Vzz holds 1.51 electrons, and the two across it 1.68 each on average. These counts move charge from anions to cations, so they compare only between sites with like neighbours, and to about 0.03 electron. In our tests an imbalance of under 0.2 electron followed the gradient poorly.", "At Tl, Cr and Sn, a coarser mesh of k-points may change the gradient by up to a quarter, or by 0.04 × 10²¹ V/m² where it is small.", "The remaining notes are on the crystal's structure and ground state.", "The magnetic order is undecided, since the lowest states are too close to rank with confidence.", "The electrons with a U may settle in several states, and this is the lowest that a search found in this cell.", "The ground state's Fermi level lies about 0.5 eV above a gap of about 1.8 eV, with 1 electron between them for every 12 atoms.", "The crystal comes out as a metal with its U, which suits insulators: a U favours moments, and an order of charges or orbitals that would open a gap can be missed."]}, "run_times": {"this_property": ["r²SCAN+U single point with electric field gradients, 2 runs (12 atoms, spin-polarised): 44 s (480 k-points) and 2.3 min (1,024 k-points) on 16 vCPUs (Intel Xeon).", "r²SCAN+U single point (12 atoms, 576 k-points, spin-polarised): 73 s on 16 vCPUs (Intel Xeon).", "Together these used 68 vCPU-minutes."]}}